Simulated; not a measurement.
{"formula": "PdTeO3", "space_group": "C2/m", "property": "one free layer's structure and bands, and the energy to peel it off the crystal", "method": {"name": "r²SCAN+rVV10, with HSE06 for the gap that is marked so", "program": "dft", "known_error": "In our tests its exfoliation energies lay within the wide scatter of measurements for three crystals and 35% under the one measurement for a fourth, the gaps of 11 monolayers were on average a fifth narrower than tunnelling spectra give on a substrate (which itself narrows them), and the ionisation energies of three dichalcogenides were within 0.15 eV of the usual values on a substrate, so that with the narrow gaps their affinities came out 0.4 to 0.6 eV too large, while wide-gap BN's ionisation energy was 1.5 eV too small. Those tests were all without HSE06."}, "notes": ["Energies are for each Å² that the layer has in the crystal.", "The layer's other figures leave out spin–orbit coupling.", "The shortest contact between the crystal's layers is O–O.", "The layer was relaxed with about 14 Å of vacuum between its images, keeping its symmetry, and wasn't tested for distortions or unstable vibrations. Its cell is converged to about 0.3% by its stress, with any steps made between relaxations in fixed cells.", "The space group and the ground state are the bulk crystal's, as are the sizes of the errors in the later notes, though their warnings about the method hold for the layer too."], "caution": "Some of these results are doubtful; see the notes after them.", "values": {"exfoliation_energy_meV_per_Å2": 30.9, "exfoliation_energy_meV_per_atom": 72, "layer_band_gap_eV": 0.09, "layer_gap_is_direct": true, "layer_valence_top_at": "Γ", "layer_conduction_bottom_at": "Γ", "layer_band_gap_hse06_eV": 1.45, "layer_band_gap_with_spin_orbit_eV": 0.12, "layer_ionisation_energy_eV": 3.73, "layer_electron_affinity_eV": 3.64, "layer_magnetic_order": "none", "layer_thickness_between_outermost_nuclei_Å": 4.71, "layer_strain_when_freed_percent": {"least": -5.4, "greatest": 1.4}, "layer_spacing_in_the_crystal_Å": 6.54, "shortest_contact_between_layers_Å": 2.96}, "structure": {"free_layer": {"layer_group_in_its_standard_setting": "c2/m11", "cell": {"a": 4.758, "b": 4.758, "gamma": 100.85}, "columns": ["element", "x", "y", "height_Å"], "atoms": [["Pd", 0.0, 0.5, 0.0], ["Pd", 0.5, 0.0, 0.0], ["Te", 0.9829, 0.9829, -2.357], ["Te", 0.0171, 0.0171, 2.357], ["O", 0.3597, 0.9694, -1.911], ["O", 0.9694, 0.3597, -1.911], ["O", 0.807, 0.807, -0.762], ["O", 0.193, 0.193, 0.762], ["O", 0.0306, 0.6403, 1.911], ["O", 0.6403, 0.0306, 1.911]], "relaxed_in": "r²SCAN+rVV10"}, "bulk_crystal": {"cell": {"a": 6.411, "b": 7.233, "c": 7.358, "beta": 117.19}, "sites": [["Pd", "4e", 0.25, 0.25, 0], ["Te", "4i", 0.1749, 0, 0.3614], ["O", "4i", 0.1202, 0, 0.8832], ["O", "8j", 0.1917, 0.3022, 0.7119]], "relaxed_in": "r²SCAN+rVV10", "starting_structure": "a guess, made by putting other elements into another crystal's structure, and relaxing or resizing it with learned potentials"}}, "ground_state": {"method": "r²SCAN+rVV10", "program": "dft", "energy_above_hull_meV_per_atom": 98, "magnetic_order": "none"}, "notes_on_the_results": {"notes": ["Where the edges lie is less sure than the gap, since other valleys may come close.", "In HSE06, by the DFT code, at the same positions and without spin–orbit coupling, the layer's gap is 1.45 eV, direct or nearly so. The crystal's gap in HSE06 is 1.76 eV.", "In the DFT code's r²SCAN+rVV10, the layer's gap is 0.12 eV with spin–orbit coupling and 0.10 eV without. The gaps alone don't show whether it has inverted the bands.", "The remaining notes are on the crystal's structure and ground state.", "Another structure of this formula, one built by analogy with a form of PdSeO₃, in space group P2_1/m, lies 28 meV per atom below the crystal.", "In r²SCAN+rVV10, a gap as narrow as this crystal's is often half the real one, or less."]}, "run_times": {"this_property": ["r²SCAN+rVV10 single point, 4 runs (10 atoms): from 7 s (144 k-points, cell with vacuum) to 28 s (294 k-points) on 16 vCPUs, summing to 61 s.", "r²SCAN+rVV10 single point, 2 runs (10 atoms, cell with vacuum): 18 s (49 k-points) and 37 s (72 k-points) on 4 vCPUs (Intel Xeon).", "r²SCAN+rVV10 relaxation in a fixed cell, 7 runs (10 atoms, 49 k-points, cell with vacuum): from 5 s to 10 s (both of those: 5 steps) on 16 vCPUs (AMD EPYC), summing to 46 s.", "r²SCAN+rVV10 single point with band energies, 4 runs (10 atoms, cell with vacuum): from 6 s (128 k-points, bands at 12 k-points) to 23 s (128 k-points, bands at 159 k-points) on 16 vCPUs, summing to 49 s.", "HSE06 single point with band energies, 2 runs (10 atoms): 15 s (36 k-points, bands at 2 k-points) and 34 s (96 k-points, bands at 3 k-points) on 16 vCPUs.", "r²SCAN+rVV10+SOC single point with band energies, 2 runs (10 atoms, 72 k-points, cell with vacuum): 10 s (bands at 12 k-points) and 10 s (with a search for the band edges over many further k-points) on 16 vCPUs (AMD EPYC).", "Together these used 64 vCPU-minutes."]}}